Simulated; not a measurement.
{"formula": "FrNa2SbS4", "space_group": "I-42m", "property": "spin–orbit splittings at the band edges", "method": {"name": "r²SCAN with spin–orbit coupling", "program": "dft", "known_error": "In our tests on 11 semiconductors with no atom heavier than tellurium, r²SCAN's split-off energies were typically 5% under the measured ones (in Carrier and Wei, arXiv:cond-mat/0403409), while its gaps are usually too narrow, and its spin splittings have had only one test against measurement (Sakano et al., arXiv:1205.3005)."}, "notes": ["The bands, and so the gap, were made self-consistent with spin–orbit coupling, with no atom moved.", "Coordinates of k are in the reciprocal axes of the conventional cell.", "The remaining notes are on the crystal's structure and ground state.", "Nearly all the compounds of Fr from which the hull is built are copies of like elements' compounds, so a missing competing phase is likelier than usual.", "The gap in r²SCAN+rVV10 is typically 20 to 30% too narrow, by our tests."], "values": {"r²SCAN_gap_without_the_coupling_eV": 2.74, "r²SCAN_gap_with_the_coupling_eV": 2.68, "valence_top_at": "Γ", "conduction_bottom_at": "zone-boundary point k = (0, 0, 1)", "valence_spin_splitting_meV": 0, "valence_spin_splitting_coefficient_α_eV_Å": "under 0.05", "conduction_spin_splitting_meV": 0, "conduction_spin_splitting_coefficient_α_eV_Å": "under 0.05"}, "structure": {"cell": {"a": 7.339, "c": 8.926}, "sites": [["Fr", "2a", 0, 0, 0], ["Na", "4d", 0, 0.5, 0.25], ["Sb", "2b", 0, 0, 0.5], ["S", "8i", 0.1858, 0.1858, 0.3511]], "relaxed_in": "r²SCAN+rVV10", "starting_structure": "a guess, made by putting other elements into another crystal's structure, with its cell estimated from like compounds, by learned potentials and a fit to DFT's volumes"}, "ground_state": {"method": "r²SCAN+rVV10", "program": "dft", "energy_above_hull_meV_per_atom": 12, "magnetic_order": "none"}, "notes_on_the_results": {"notes": ["Without the coupling, neither edge is a threefold level that lies clear of the other bands, so no split-off energy is given.", "Spins at the valence edge: the band's two branches lie within 1 meV of each other. Near Γ they have no splitting that is linear in k, or one with a coefficient under 0.05 eV Å. The fit gives about 0.015, which is too small to be resolved here.", "Spins at the conduction edge: the band's two branches lie within 1 meV of each other. Near the zone-boundary point k = (0, 0, 1) they have no splitting that is linear in k, or one with a coefficient under 0.05 eV Å. The fit gives about 0.007, which is too small to be resolved here."]}, "run_times": {"this_property": ["r²SCAN single point, 2 runs (8 atoms): 5 s (45 k-points) and 10 s (192 k-points) on 4 vCPUs (AMD EPYC).", "r²SCAN single point with band energies, 2 runs (8 atoms, 45 k-points): 7 s (bands at 10 k-points) and 11 s (bands at 34 k-points) on 4 vCPUs (AMD EPYC).", "r²SCAN+SOC single point with band energies (8 atoms, 45 k-points, with a search for the band edges over many further k-points): 61 s on 16 vCPUs (Intel Xeon).", "Together these used 18 vCPU-minutes."]}}